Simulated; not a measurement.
{"film": "amorphous InGaZnO₄ of low density (4.75 g/cm³)", "defect": "one added H", "method": "Plane-wave PAW DFT in VASP 6.6.1, with the potentials In_d, Ga_d_GW, Zn, O and H, at 450 eV, in a periodic amorphous cell of about 72 metal atoms, made self-consistent at the one k-point (¼, ¼, ¼). Each run begins with a rough one in PBEsol, which in a charged cell gives a BRMIX warning, as it starts from neutral atoms. Every run is a single point at a structure that r²SCAN relaxed in our DFT code, in a cell that a learned potential had quenched. A defect's structure is a minimum from a search about one site. It needn't be the lowest there, nor its charge the stable one. The cell has one defect for about 100 O, and a uniform background cancels any charge. Its O are matched to the perfect film's by the least movement, which also names any vacant site, and a distance from the defect is from the nearest of that site and its H. r²SCAN and LAK are meta-GGAs, and HSE06 is a screened hybrid. A quadrupole coupling, as NMR sees it, is C_Q = eQV_zz/h, where V_zz is the largest principal value in size of the electric field gradient at the nucleus, with the atoms at rest and no spin. η is that tensor's asymmetry, from 0 to 1, and near 1 the sign of C_Q means little. Q is 2.85783 for ²H, −25.58 for ¹⁷O, 772 for ¹¹⁵In, 107 for ⁷¹Ga and 122 for ⁶⁷Zn, in mb (Pyykkö, Mol. Phys. 116, 1328, 2018), the last good to 8%. The cores are frozen, so their polarisation is left out. The atoms described are any H, any hydroxyl's O, the nearest metal to any H on metal and, where electrons are trapped, the nearby metal or pair of metals whose spheres gain most s electrons in r²SCAN. Beside an H, those must also match the metals that hold the electrons in our DFT code. If that leaves no O or no metal, the most changed one is added, which is that within 4 Å whose 1s level the defect moves most, up or down. In, Ga and Zn count as bonded to O within 2.65, 2.35 and 2.5 Å, and to H within 2.45, 2.2 and 2.25, and H to O within 1.3.", "film's_making": "The film is modelled by 8 cubic, periodic and stoichiometric cells of 168 atoms, with no surface and no hydrogen of their own. A learned potential cooled each from a melt, at 10 K/ps from 1,900 to 700 K, in a swollen box that it then released, which left it less dense, with wider voids. r²SCAN relaxed the cells to zero pressure, though a cube keeps a shear stress of about 1 GPa, and aged them: it put a vacancy (neutral, and +2) or a proton at each O, or a hydride beside each metal atom, relaxed, undid that and relaxed again, and kept any form that was over 0.04 eV lower with no O–O or metal–metal bond. A wider search can still find lower ones. A sputtered or ALD film isn't made so, and its structure may differ.", "known_errors": "Against PySCF's r²SCAN with all electrons in 11 small molecules, the gradients at In, Ga and Zn were on average 10 to 12% too small with the usual potentials, and 2 to 4% with semicore ones, which free the next s and p shells. With either they were about 4% too small at O, and 3% too large at H. In four cells of amorphous InGaZnO₄, semicore potentials raised In's by 10%, Ga's by 9% and Zn's by 4%. No value here is corrected for that. In five defects' cells with the usual potentials, a cutoff of 600 eV or four k-points moved an element's in r²SCAN by under 1% on average. No larger cell was tried, and no second code has repeated a film.", "lab_check": "Against seven measured couplings of Zn, Ga and O in crystalline oxides and hydroxides, r²SCAN's median miss was 20%, which misses our bar of 15%, LAK's 20% and HSE06's 18%. r²SCAN's were 20 to 26% too small at three Ga, 43% at the one Zn, and up to 17% too large at three O. With semicore potentials, which we tried afterwards, its median miss was 18%. We found none at In or H, or in a film.", "series": "Quadrupole couplings: added H atoms in amorphous InGaZnO₄ of low density (4.75 g/cm³)", "cell": {"name": "cell 4, site 149", "atoms_with_no_defect": "In24 Ga24 Zn24 O96", "side_Å": 13.71, "film's_density_g/cm³": 4.75}, "charge": "−1", "hydrogen_is": "a hydroxyl", "atoms_within_4_Å_of_the_defect_or_described_below,_by_their_numbers_in_this_cell,_xyz_in_Å": "H 168: 0.00 0.00 0.00; O 143: 0.44 -0.70 0.50; Zn 61: 1.65 0.05 2.06; O 142: 1.69 -0.31 -2.03; O 73: 1.14 2.39 -0.30; O 161: -1.46 -1.06 -1.97; In 11: -0.59 -2.59 0.34; Ga 35: 2.33 -1.29 -0.63; O 113: -2.46 1.18 -0.35; Zn 70: 1.20 1.53 -2.00; Ga 25: -1.98 0.79 -2.03; In 14: 0.75 2.45 1.78; In 19: -3.04 -0.35 0.94; O 130: -1.86 0.81 2.50; O 85: -1.86 -1.83 1.91; Zn 53: 0.22 -1.00 -3.07; O 149: 3.04 -0.73 1.01; O 138: -0.61 1.70 -2.77; O 107: 1.30 -2.94 -0.85; Ga 31: -1.15 -0.70 3.25; O 133: 0.67 -0.90 3.46", "about_this_form": ["A wider search in r²SCAN has since found a lower form at this site and charge.", "Its H is bonded as at charge +1, and metals nearby trap the two further electrons. Except in Ga-rich films with no In, such forms nearly always lie over their site's form at +1 in HSE06, even with the Fermi level at the conduction edge.", "The film doesn't go back once this defect is undone, so its changes include a lasting rearrangement."], "nuclei": [{"nucleus": "²H of atom 168", "is": "a hydroxyl's H", "neighbours_(and_how_many_O_each_metal_has)": "nearest O at 0.965 and 2.66 Å; its O has Zn at 2.11 Å (3 O), In at 2.16 Å (5 O), Ga at 2.28 Å (5 O)", "C_Q_MHz": {"r²SCAN": 0.303, "LAK": 0.304, "HSE06": 0.305}, "η": {"r²SCAN": 0.04, "LAK": 0.04, "HSE06": 0.04}}, {"nucleus": "¹⁷O of atom 143", "is": "a hydroxyl's O", "neighbours_(and_how_many_O_each_metal_has)": "Zn at 2.11 Å (3 O), In at 2.16 Å (5 O), Ga at 2.28 Å (5 O); H at 0.965 Å", "from_the_defect_Å": 0.97, "in_the_perfect_film": "Zn at 1.88 Å (4 O), In at 2.03 Å (5 O), In at 2.10 Å (5 O)", "moved_from_there_Å": 3.7, "in_the_perfect_film_in_r²SCAN": {"C_Q_MHz": 5.38, "η": 0.65}, "C_Q_MHz": {"r²SCAN": -6.74, "LAK": -7.09, "HSE06": -6.71}, "η": {"r²SCAN": 0.65, "LAK": 0.58, "HSE06": 0.68}}, {"nucleus": "¹¹⁵In of atom 14", "is": "a metal with a share of the trapped electrons", "neighbours": "O at 2.12, 2.14 and 2.19 Å; nearest metal Zn at 2.57 Å", "from_the_defect_Å": 3.12, "in_the_perfect_film": "O at 2.03, 2.07, 2.08, 2.19 and 2.38 Å; nearest metal Ga at 3.09 Å", "moved_from_there_Å": 0.48, "s_electrons_gained_in_r²SCAN": 0.21, "in_the_perfect_film_in_r²SCAN": {"C_Q_MHz": 235, "η": 0.6}, "C_Q_MHz": {"r²SCAN": -403, "LAK": -404, "HSE06": -426}, "η": {"r²SCAN": 0.63, "LAK": 0.61, "HSE06": 0.62}}], "other_atoms_within_4_Å": {"columns": "the atom (and its neighbours), its distance from the defect in Å, C_Q in MHz in the perfect film in r²SCAN, the same here in r²SCAN, LAK and HSE06, and η here in r²SCAN", "rows": ["Zn 61 (3 O, was 4 O) 2.64 35.1 -21.9 22.2 22.6 0.97", "O 142 (GaZn2) 2.66 -4.74 -3.98 -3.79 -4.14 0.96", "O 73 (In2Zn) 2.67 5.61 5.28 4.71 5.59 0.63", "O 161 (Ga2Zn, was InGa2Zn) 2.67 2.57 3.44 3.26 3.55 0.84", "In 11 (5 O) 2.68 -227 127 124 134 0.78", "Ga 35 (5 O, was 4 O) 2.74 -20.6 -18.2 -18.3 -18.9 0.20", "O 113 (InGaZn) 2.75 4.28 4.40 4.11 4.54 0.70", "Zn 70 (4 O) 2.79 -5.7 -10.8 -11.0 -11.2 0.60", "Ga 25 (4 O) 2.95 -23.2 -21.6 -21.7 -22.7 0.91", "In 19 (5 O, was 4 O) 3.20 170 -151 -148 -159 0.50", "O 130 (InGaZn) 3.21 5.52 -3.42 -3.17 -3.59 0.36", "O 85 (In2Ga) 3.24 5.95 4.58 4.26 4.72 0.62", "Zn 53 (4 O) 3.24 33.1 30.0 30.5 30.2 0.52", "O 149 (InGaZn) 3.29 5.86 5.08 4.62 5.33 0.58", "O 138 (GaZn2) 3.31 4.68 4.89 4.60 4.96 0.27", "O 107 (In2GaZn) 3.32 3.15 -2.21 -2.19 -2.28 0.59", "Ga 31 (4 O) 3.52 -15.6 -16.7 -16.6 -17.5 0.90", "O 133 (Ga2Zn) 3.63 4.11 4.30 3.94 4.53 0.90"]}, "run_times": ["r²SCAN ground state, with core levels and field gradients, in VASP, 2 runs (168 to 169 atoms): 464 to 566 s each on 16 vCPUs (AMD EPYC, Intel Xeon).", "LAK ground state, with core levels and field gradients, in VASP (169 atoms): 875 s on 16 vCPUs (AMD EPYC).", "HSE06 ground state, with core levels and field gradients, in VASP (169 atoms): 2,771 s on 16 vCPUs (AMD EPYC)."]}